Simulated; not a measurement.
{"formula": "Ag2SnF6", "space_group": "P4_2/mnm", "property": "orbital make-up of the electronic states", "method": {"name": "r²SCAN, with Löwdin's projections of the states", "program": "our DFT code", "known_error": "In our tests on 61 crystals, our DFT code and VASP agreed within 0.05 eV on a centre and 1 point on a share nine times in ten, but another choice of orbitals often changes a share by 10 to 60% of itself, and typically moves a centre by 0.1 eV, or by 0.3 for an early metal's d and 0.7 for a metal's p."}, "notes": ["Our DFT code projects the states on free atoms' orbitals, made orthogonal by Löwdin's method, and our own script averages over energy, so counts and shares are approximate.", "A shell's centre is the mean energy of the middle 80% of its filled states, over all its element's atoms, and its marks are the means around their 10% and 90% points. Its count includes its share of the bonds, so a formally empty shell has one too.", "What a shell has below the lowest energy that is counted, as in the 2s bands of N, O and F, is left out, so its count can be short.", "Energies are from the valence-band top, and states are counted down to −12 eV, or −17 for Sn 5s. A shell may have gaps between its marks, so its centre is a mean and needn't be a level. Weight in a distant band can pull a mark far out, and the centre too.", "The shares of the highest filled and the lowest empty state are means over any states that are degenerate with them. Those within 0.3 eV can differ, since a flatter band nearby can outweigh that state.", "These states are calculated without spin–orbit coupling, which would split Sn 5p.", "The remaining notes are on the crystal's structure and ground state.", "r²SCAN puts Cu's and Ag's filled d levels too high, so such a compound's gap is typically 1 to 2 eV too narrow, and can close."], "caution": "Some of these results are doubtful; see the notes after them.", "values": {"filled_shells": {"Ag 4d": {"electrons_per_atom": 10.0, "centre_eV": -0.71, "lower_mark_eV": -2.1, "upper_mark_eV": -0.2}, "Sn 5s": {"electrons_per_atom": 0.5, "centre_eV": -7.96, "lower_mark_eV": -8.0, "upper_mark_eV": -6.4}, "Sn 5p": {"electrons_per_atom": 0.7, "centre_eV": -5.61, "lower_mark_eV": -6.0, "upper_mark_eV": -3.4}, "F 2p": {"electrons_per_atom": 5.6, "centre_eV": -4.2, "lower_mark_eV": -6.0, "upper_mark_eV": -3.0}}, "shares_within_0.3_eV_of_the_valence_band_top_percent": {"Ag 4d": 84, "F 2p": 14, "the rest": 1}, "shares_within_0.3_eV_of_the_conduction_band_bottom_percent": {"Sn 5s": 19, "F 2p": 6, "Sn 5p": 1, "the rest": 75}, "shares_of_the_highest_filled_state_percent": {"Ag 4d": 82, "F 2p": 17, "the rest": 1}, "shares_of_the_lowest_empty_state_percent": {"Sn 5s": 18, "F 2p": 4, "the rest": 78}}, "structure": {"cell": {"a": 5.289, "c": 10.532}, "sites": [["Ag", "4e", 0, 0, 0.3382], ["Sn", "2a", 0, 0, 0], ["F", "4f", 0.2639, 0.2639, 0], ["F", "8j", 0.3186, 0.3186, 0.3628]], "relaxed_in": "r²SCAN", "starting_structure": "a calculated one from the Alexandria database"}, "ground_state": {"method": "r²SCAN", "program": "our DFT code", "energy_above_hull_meV_per_atom": 9, "magnetic_order": "none"}, "notes_on_the_results": {"notes": ["The rest of the states lies in shells that aren't named, such as most elements' outer s, or in no orbital, as between the atoms. At the conduction-band bottom it is so large that the named shells are a poor description. Most metals' empty p shells aren't projected on, so their neighbours' counts and shares take in part of that weight.", "The remaining notes are on the crystal's structure and ground state.", "The crystal lies 9 meV per atom above another structure of this formula, one from our own calculations in space group C2/m."]}, "run_times": {"this_property": ["Our DFT code, r²SCAN single point with density of states (18 atoms, 75 k-points, 726-point k-mesh for the density of states): 16 s on 16 vCPUs (AMD EPYC)."]}}